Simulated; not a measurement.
{"formula": "RbLaNb2O7", "space_group": "P4/mmm", "property": "band gap", "method": {"name": "HSE06, without phonons or spin–orbit coupling, but for the values that name the coupling", "program": "dft", "known_error": "In our tests on 25 oxides of early transition metals to which it gave 2 to 4 eV, HSE06 missed the measured gap, mostly an edge of absorption, by 0.4 eV on average, and was usually too wide."}, "caution": "The crystal's structure or ground state is in some doubt; see the notes after the results.", "structure": {"cell": {"a": 3.881, "c": 11.188}, "sites": [["Rb", "1a", 0, 0, 0], ["La", "1b", 0, 0, 0.5], ["Nb", "2h", 0.5, 0.5, 0.2949], ["O", "1d", 0.5, 0.5, 0.5], ["O", "2h", 0.5, 0.5, 0.1364], ["O", "4i", 0, 0.5, 0.3336]], "relaxed_in": "r²SCAN", "starting_structure": "a calculated one from the Alexandria database"}, "values": {"band_gap_eV": 3.08, "gap_type": "indirect", "valence_top_at": "M", "conduction_bottom_at": "Γ", "least_direct_gap_eV": 3.34, "least_direct_gap_at": "Γ", "band_gap_with_spin_orbit_eV": 3.08}, "ground_state": {"method": "r²SCAN", "program": "dft", "energy_above_hull_meV_per_atom": 20, "band_gap_eV": 2.08, "magnetic_order": "none"}, "notes_on_the_results": {"notes": ["Spin–orbit coupling doesn't change the gap in r²SCAN on this structure, and so is taken not to change HSE06's.", "The remaining notes are on the crystal's structure and ground state.", "Another structure of this formula, one from the Materials Project in space group Imma, lies 9 meV per atom below the crystal."]}, "run_times": {"this_property": ["HSE06 single point with band energies (11 atoms, 50 k-points, bands at 5 k-points): 6 s on 16 vCPUs (AMD EPYC).", "r²SCAN+SOC single point with band energies (11 atoms, 50 k-points, with a search for the band edges over many further k-points): 8 s on 16 vCPUs (AMD EPYC).", "Together these used 3.7 vCPU-minutes.", "Of these, the runs added for a study of the band edges with spin–orbit coupling (methods run: r²SCAN+SOC) used 2.1 vCPU-minutes.", "A calculation may also rest on runs that weren't added for it."]}}